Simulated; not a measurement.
{"formula": "LiSr2CuP2", "space_group": "P-6m2", "property": "electric field gradients and quadrupole couplings", "method": {"name": "r²SCAN", "program": "dft", "known_error": "In our tests on 74 crystals, 83 quadrupole couplings of various elements lay typically 10% from the measured ones, and within 25% four times in five, though small ones can be far off."}, "notes": ["The gradients are for atoms at rest. Vzz is the tensor's principal value of largest size. A coupling is the size of eQVzz/h, for the isotope's tabulated quadrupole moment Q (Stone, IAEA, INDC(NDS)-0833, 2021). A site's number counts its element's sites in the structure's order."], "structure": {"cell": {"a": 4.221, "c": 8.291}, "sites": [["Li", "1a", 0, 0, 0], ["Sr", "2h", "1/3", "2/3", 0.2496], ["Cu", "1f", "2/3", "1/3", 0.5], ["P", "1b", 0, 0, 0.5], ["P", "1e", "2/3", "1/3", 0]], "relaxed_in": "r²SCAN", "starting_structure": "a calculated one from the Open Quantum Materials Database"}, "values": {"sites": {"Li": {"Vzz_1e21_V_per_m2": 0.42, "asymmetry": 0.0, "isotope": "7Li", "quadrupole_coupling_size_MHz": 0.407, "highest_NQR_line_MHz": 0.204}, "Sr": {"Vzz_1e21_V_per_m2": -2.43, "asymmetry": 0.0, "isotope": "87Sr", "quadrupole_coupling_size_MHz": 17.9, "highest_NQR_line_MHz": 2.98}, "Cu": {"Vzz_1e21_V_per_m2": 10.5, "asymmetry": 0.0, "Vzz_axis": "along c", "isotope": "63Cu", "quadrupole_coupling_size_MHz": 55.9, "highest_NQR_line_MHz": 28.0}, "P1": {"Vzz_1e21_V_per_m2": -2.82, "asymmetry": 0.0}, "P2": {"Vzz_1e21_V_per_m2": 2.4, "asymmetry": 0.0}}}, "ground_state": {"method": "r²SCAN", "program": "dft", "energy_above_hull_meV_per_atom": 20, "magnetic_order": "none"}, "notes_on_the_results": {"notes": ["By Löwdin's projections, Cu's d orbitals hold 9.76 electrons, and dxy + dx²−y² − (dxz + dyz)/2 − dz² is −0.03, with z along the axis of Vzz. These counts move charge from anions to cations, so they compare only between sites with like neighbours, and to about 0.03 electron. A positive imbalance makes Vzz more positive, but uneven p orbitals, which aren't counted, often outweigh it.", "The remaining notes are on the crystal's structure and ground state.", "At its size, the gap in r²SCAN is typically 20 to 40% too narrow, by our tests, and can be under half the real one."]}, "run_times": {"this_property": ["r²SCAN single point with electric field gradients (6 atoms, 405 k-points): 9 s on 4 vCPUs (Intel Xeon).", "r²SCAN single point (6 atoms, 405 k-points): 9 s on 4 vCPUs (Intel Xeon).", "Together these used 72 vCPU-seconds."]}}